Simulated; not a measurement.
{"formula": "Rb2NaInSb2", "space_group": "Ibam", "property": "electric field gradients and quadrupole couplings", "method": {"name": "r²SCAN+rVV10", "program": "dft", "known_error": "In our tests on 74 crystals, 83 quadrupole couplings of various elements lay typically 10% from the measured ones, and within 25% four times in five, though small ones can be far off."}, "notes": ["The gradients are for atoms at rest. Vzz is the tensor's principal value of largest size. A coupling is the size of eQVzz/h, for the isotope's tabulated quadrupole moment Q (Stone, IAEA, INDC(NDS)-0833, 2021).", "Spin–orbit coupling is left out, which can move the gradients at and beside In and Sb. In our tests it moved some heavy elements' by next to nothing, and Bi's in Bi₂Se₃ by over half.", "The remaining notes are on the crystal's structure and ground state.", "Without spin–orbit coupling, a narrow gap in r²SCAN+rVV10 of a compound of Sb, Te, Hg or Tl can be too wide as well as too narrow.", "With spin–orbit coupling a gap in r²SCAN+rVV10 is usually too narrow, so it needn't be nearer the real one than the gap without."], "structure": {"cell": {"a": 7.223, "b": 16.509, "c": 7.247}, "sites": [["Rb", "8j", 0.2365, 0.171, 0], ["Na", "4a", 0, 0, 0.25], ["In", "4b", 0.5, 0, 0.25], ["Sb", "8j", 0.2201, 0.4003, 0]], "relaxed_in": "r²SCAN+rVV10", "starting_structure": "a calculated one, made by putting other elements into a structure from the Materials Project or the Crystallography Open Database and relaxing it with the learned potential PET-OMat"}, "values": {"sites": {"Rb": {"Vzz_1e21_V_per_m2": -2.16, "asymmetry": 0.16, "isotope": "87Rb", "quadrupole_coupling_size_MHz": 6.96, "highest_NQR_line_MHz": 3.5}, "Na": {"Vzz_1e21_V_per_m2": 0.61, "asymmetry": 0.25, "isotope": "23Na", "quadrupole_coupling_size_MHz": 1.54, "highest_NQR_line_MHz": 0.778}, "In": {"Vzz_1e21_V_per_m2": 1.95, "asymmetry": 0.13, "isotope": "115In", "quadrupole_coupling_size_MHz": 36.4, "highest_NQR_line_MHz": 6.06}, "Sb": {"Vzz_1e21_V_per_m2": -23.1, "asymmetry": 0.02, "Vzz_axis": "at 87° to its shortest bond (to In)", "isotope": "121Sb", "quadrupole_coupling_size_MHz": 304, "highest_NQR_line_MHz": 91.2}}}, "ground_state": {"method": "r²SCAN+rVV10", "program": "dft", "energy_above_hull_meV_per_atom": 0, "magnetic_order": "none"}, "notes_on_the_results": {"notes": ["Among the atoms of Sb, Vzz lies along 2 different directions.", "By Löwdin's projections, Sb's p orbital along the axis of Vzz holds 1.65 electrons, and the two across it 1.29 each on average. These counts move charge from anions to cations, so they compare only between sites with like neighbours, and to about 0.03 electron. In our tests such counts followed large changes of a gradient, but not always those of about 10%."]}, "run_times": {"this_property": ["r²SCAN+rVV10 single point with electric field gradients (12 atoms, 96 k-points): 23 s on 4 vCPUs (AMD EPYC).", "r²SCAN+rVV10 single point (12 atoms, 96 k-points): 31 s on 4 vCPUs (AMD EPYC).", "Together these used 3.6 vCPU-minutes."]}}